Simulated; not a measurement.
{"formula": "RbSr2Cr2F11", "space_group": "I4/mmm", "property": "magnetic ordering temperature, exchange couplings and magnons", "method": {"name": "r²SCAN+U (U = 1 eV on Cr) fit to collinear orders' energies, with a classical Monte Carlo", "program": "The DFT code and UppASD 6.0.2", "known_error": "On oxides and fluorides with a U it was mostly too low, and came within a quarter of the measured ordering temperature for 7 of 9 in our first test but only 1 of 11 in a second, where it gave 0.1 to 2 times the measured one, and it was far too high for a ferromagnetic iodide."}, "notes": ["These values belong to the calculated collinear order, which may well not be the real one, and another order would have others.", "The couplings are from the energies of collinear orders, with the relaxed crystal held. 11 runs were made, in cells of up to 32 atoms. The k-meshes have 16 to 32 points.", "The model leaves out anisotropy, which can hold a collinear order against a small gain.", "The Curie–Weiss temperature is much rougher than an ordering temperature, and can have the wrong sign where couplings compete.", "A coupling's neighbours are the number of such pairs that an atom of its first site has, on average.", "With the same couplings, quantum spins S would have mean-field and Curie–Weiss temperatures (S + 1)/S times as large as these classical ones.", "With a U the couplings and magnons may still be too strong. Classical spins order too low, which can hide that in the temperature.", "The remaining notes are on the crystal's structure and ground state.", "In our tests on five chlorides and bromides, the gap in r²SCAN with a U was up to 1.5 eV too narrow. We have tested no fluoride, whose gap may be several eV too narrow.", "r²SCAN+U can choose the wrong magnetic order, or give one to a crystal that really has none."], "caution": "Some of these results are doubtful; see the notes after them.", "structure": {"cell": {"a": 5.726, "c": 14.971}, "sites": [["Rb", "2a", 0, 0, 0], ["Sr", "4d", 0, 0.5, 0.25], ["Cr", "4e", 0, 0, 0.3727], ["F", "2b", 0, 0, 0.5], ["F", "4e", 0, 0, 0.2472], ["F", "16m", 0.2343, 0.2343, 0.3624]], "relaxed_in": "r²SCAN+U (U = 1 eV on Cr)", "starting_structure": "a calculated one, made by putting other elements into a structure from the Materials Project or the Crystallography Open Database and relaxing it with the learned potential PET-OMat"}, "values": {"neel_temperature_K": null, "mean_field_temperature_K": null, "curie_weiss_temperature_K": -47, "model_keeps_the_order": false, "magnon_bandwidth_meV": null, "mean_spins_with_what_they_induce_μB": {"Cr": 3.0}, "chief_couplings": [{"pair": "Cr–Cr", "distance_Å": 3.81, "neighbours": 1, "spins": "opposed", "J_meV": -11.8}, {"pair": "Cr–Cr", "distance_Å": 5.47, "neighbours": 4, "spins": "opposed", "J_meV": -0.04}, {"pair": "Cr–Cr", "distance_Å": 5.73, "neighbours": 4, "spins": "parallel", "J_meV": -0.02}, {"pair": "Cr–Cr", "distance_Å": 6.88, "neighbours": 4, "spins": "opposed", "J_meV": 0.0}]}, "ground_state": {"method": "r²SCAN+U", "program": "dft", "energy_above_hull_meV_per_atom": 4, "magnetic_order": "antiferromagnetic"}, "notes_on_the_results": {"notes": ["They are fitted to E = −Σ J e·e over pairs of unit vectors, so a positive J favours parallel spins. There are 4 couplings, out to 6.9 Å, which take in those of longer bonds. The fit misses the energies by 0.00 meV per spin, where those energies span 12 meV per spin.", "All of one atom's couplings add up to: Cr +11.9 meV. In such a sum each counts as positive where it favours this order. In the model, parallel spins lie 12 meV per spin above this order, with the structure held.", "Cooled in UppASD, the model ends in a spiral or canted state, 0.01 meV per spin below this order. That gain is 0.2% of the cooled state's energy. In that state the Cr–Cr pairs at 5.47 Å that are opposed in this order have a mean cosine of −0.01, and the Cr–Cr pairs at 5.73 Å that are parallel in this order have a mean cosine of −0.98.", "In a classical Monte Carlo (UppASD) it is disordered even at a twenty-fifth of the 46 K of mean field, so no ordering temperature or magnons are given. Its couplings of over a twentieth of the strongest join the spins only into small groups."]}, "run_times": {"this_property": ["r²SCAN+U single point, 8 runs (spin-polarised): from 18 s (16 atoms, 32 k-points) to 43 s (32 atoms, 16 k-points) on 4 vCPUs (Intel Xeon), summing to 4.8 min.", "r²SCAN+U single point, 3 runs (32 atoms, 25 k-points, spin-polarised): 10 to 17 s each on 16 vCPUs, summing to 41 s.", "UppASD, classical Heisenberg Monte Carlo temperature scan with the model's ground state and spin waves (2 spins and 13 couplings per cell, supercells of some thousands of spins): 2.1 min on 16 vCPUs (AMD EPYC).", "Together these used 64 vCPU-minutes."]}}